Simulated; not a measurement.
{"formula": "FeS2", "space_group": "Pnnm", "property": "point defect", "of": {"defect": "P on S's site"}, "method": {"name": "r²SCAN supercell at one k-point, searched from several starting structures in PBEsol, corrected for its size, and set against HSE06's band edges", "program": "VASP 6.6.1, with our DFT code for the band edges and the permittivity, and pydefect 0.10.1 for the correction", "known_error": "Twenty-four acceptors' levels were 0.26 eV from measured ones on average, and mostly too deep; formation energies were 0.5 eV off for Schottky and Frenkel pairs, nearly all in halides, and a like calculation of neutral oxygen vacancies was 0.8 eV off."}, "notes": ["Charges from +1 to −1 were calculated, in a supercell of 60 atoms whose images lie 9.7 Å apart. There, at one mean-value k-point, away from Γ, VASP relaxed eight defect structures with PBEsol, and then, with r²SCAN, the best at each charge that the defect held. A relaxation stops, often at its first step in the second functional, once it is predicted to gain under 4 meV more in the first or 8 meV in the second, and that gain is counted. One that runs out of steps may have up to 50 meV left. The size correction (after Kumagai and Oba) uses a static permittivity of 16 to 20 by axis.", "This method has missed carriers that trap themselves on low-spin Co in its oxides, so it may miss one on Fe here, and a level near a band edge may in truth be deeper.", "Only the nearest neighbours are listed, so longer bonds may be left out. HSE06 may make the gap of a non-magnetic compound of Fe far too wide, as it does pyrite's by over 1 eV, so levels may lie nearer one edge or both than is given. The edges' error also passes into the formation energies of charged states, and of those with a shallow or localised carrier.", "The remaining notes are on the crystal's structure and ground state.", "The gap in r²SCAN is typically 20 to 30% too narrow, by our tests."], "caution": "Some of these results are doubtful; see the notes after them.", "structure": {"cell": {"a": 4.431, "b": 5.401, "c": 3.379}, "sites": [["Fe", "2a", 0, 0, 0], ["S", "4g", 0.201, 0.3778, 0]], "relaxed_in": "r²SCAN", "starting_structure": "a measured one from the Crystallography Open Database"}, "values": {"host_band_gap_eV": 2.24, "stable_charges": [0, -1], "further_charges_may_be_stable": true, "transition_levels": [{"charges": "0/-1", "above_valence_band_eV": 1.0, "below_conduction_band_eV": 1.23}], "formation_energy_with_fermi_level_at_valence_band_top_eV": {"0": 0.38, "-1": 1.39}, "formation_energy_with_fermi_level_in_mid_gap_eV": 0.27, "growth_for_these_energies": {"favours_the_defect": "most", "chemical_potentials_from_elements_at_0_K_eV": {"P": -0.23, "S": -0.29}, "in_equilibrium_with": ["solid FePS from our own calculations"]}, "unpaired_electrons": {"0": 1, "-1": 0}, "capture_of_a_carrier": {"charge_before": 0, "captures": "electron", "zero_phonon_line_eV": 1.23, "relaxation_energy_eV": 0.31, "mean_phonon_energy_meV": 40, "huang_rhys_factor": 7.7, "classical_barrier_to_nonradiative_capture_eV": 0.7, "emission_peak_if_radiative_eV": 0.93, "emission_width_at_300_K_eV": 0.32}}, "ground_state": {"method": "r²SCAN", "program": "our DFT code", "energy_above_hull_meV_per_atom": 0, "magnetic_order": "none"}, "notes_on_the_results": {"notes": ["Aligned by the mean electrostatic potential, HSE06's valence-band top lies 0.66 eV below r²SCAN's, and its conduction-band bottom 0.28 eV above r²SCAN's, whose gap is 1.30 eV with the supercell's settings. Unless it is said below, a deep level stays put while those edges move, so its depth changes by that edge's shift.", "It isn't clear whether one of its orbitals shifts with a band edge from r²SCAN to HSE06, which leaves its donor level (between 1.67 and 2.24 eV below the conduction-band bottom) unsettled.", "At a charge of −1, it has 1 S at 2.17 Å and 3 Fe at 2.25 Å, where S had 1 S at 2.22 Å and 3 Fe at 2.24 Å. At a charge of 0, with one unpaired electron and 80% of the atoms' spin on two Fe, it has 1 S at 2.15 Å and 3 Fe at 2.19 to 2.24 Å, where S had 1 S at 2.22 Å and 3 Fe at 2.24 Å. At a charge of +1, it has 1 S at 2.14 Å and 3 Fe at 2.15 to 2.25 Å, where S had 1 S at 2.22 Å and 3 Fe at 2.24 Å.", "At a charge of 0 the defect can capture an electron from the conduction-band bottom, which frees 1.23 eV. The atoms then move, by 1.4 amu^½ Å in mass-weighted distance, and give 0.31 eV to phonons, so the emission peaks at 0.93 eV. Of that relaxation, 0.02 eV is the correction for the cell's size, mostly for the ions' polarisation beyond it. The motion and its forces are only those within the cell. By the forces that set off that motion, the phonons' mean energy is 40 meV, and so the Huang–Rhys factor is 7.7. That makes the band 0.26 eV wide at half its height in the cold, and 0.32 eV at 300 K. The two states' parabolas cross 0.70 eV up, which is the classical barrier to capture without light. Any error in HSE06's gap passes into these energies. Stiff modes rule the phonons' mean energy, so the Huang–Rhys factor is a lower bound. In our tests in GaN, this method's emission peaks were 0.15 to 0.9 eV too low.", "The energy at a charge of +1 turns on whether one of its orbitals shifts with a band edge from r²SCAN to HSE06, so neither that nor its levels are settled. Whether a charge more positive than 0 is stable isn't known, since that turns on an energy that this method can't give.", "These numbers aren't settled, and are only for information. With the Fermi level at the valence-band top, the formation energy came out at −0.18 eV at a charge of +1. Counted from the valence-band top, the runs put the level (+1/0) at 0.57 eV.", "With the Fermi level less than 0.85 eV below the conduction-band bottom its energy is below zero, so it would form until it had pushed the Fermi level back."]}, "run_times": {"this_property": ["Our DFT code, r²SCAN single point (6 atoms, 120 k-points): 3 s on 4 vCPUs (Intel Xeon 6975P-C).", "Our DFT code, HSE06 single point with band energies (6 atoms, 250 k-points, bands at 10 k-points): 1.9 min on 16 vCPUs (Intel Xeon).", "Our DFT code, r²SCAN single point with band energies (6 atoms, 324 k-points, bands at 4 k-points): 12 s on 4 vCPUs (AMD EPYC 7R43).", "Our DFT code, r²SCAN DFPT Γ-point phonons, permittivity and Born charges with their ground state (6 atoms, 200 k-points, further k-points of its own for the field's response): 47 s on 4 vCPUs (Intel Xeon Platinum 8275CL).", "pydefect, finite-size charge corrections, 10 runs: 2 to 3 s each on 4 vCPUs, summing to 23 s.", "Its runs, timed or not, include those on the perfect crystal, and any on an element, but not those behind its hull of competing phases."]}}